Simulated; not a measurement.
{"film": "amorphous Si₃N₄", "gas": "He", "method": "Plane-wave PAW DFT in VASP 6.6.1, at Γ, in fixed periodic cells with one neutral molecule or atom of the gas. The learned potential PET-MAD-S 1.6, with D3, proposed the sites and paths, and chose the optimiser's steps. Any structure here was then relaxed on r²SCAN+rVV10's own forces, with a cutoff of 400 eV and VASP's standard PAW datasets for most non-metals. Those settings also gave the vibrations, and leave multiple bonds such as N₂'s about 1% too long. Energies are single points at those structures, with more accurate datasets and a cutoff of 600 eV, in r²SCAN+rVV10, rev-vdW-DF2, PBE0-D3(BJ) and r²SCAN. The last lacks long-range dispersion, and any of them may prefer another site or path than the first's. Spin is assumed to be absent. Energies have no zero-point or thermal term, unless they say so.", "cells": "The film is modelled by 6 periodic cells, with no surface, which were chosen from 32 for a low energy, a wide gap and few dangling bonds. First learned NEP potentials quenched them from the melt at a median of about 20 K/ps and a chosen density, with springs against gas molecules, and the learned PET-MAD-S 1.6 annealed those. r²SCAN, in an earlier build of our DFT code, then aged each by keeping whichever of over 100 local disturbances lowered it, and r²SCAN+rVV10 relaxed it to zero stress. This case tried 5 of them, with their atoms relaxed again in VASP.", "check_against_measurements": "This case has no verdict of its own. r²SCAN+rVV10's medians, with zero-point energy, were compared with measurements by marks that were set beforehand. Plain, melt-quenched amorphous SiO₂ passes, against silica glass. For He, Ne, H₂, O₂, Ar and N₂ the barriers to diffusion are off by 0.11 eV (14%) on average, and the permeabilities, at 200 to 1,000 °C, by a factor of 5. With Kr too, the permeabilities' activation energies are off by 0.16 eV (19%). Ar's barriers are too high, and O₂'s and N₂'s too low. SiO₂ of ordinary density that was built by bond switching is too open: its permeabilities are about 30 times too high, and their activation energies just miss their mark of 25%. A looser set of four barriers to diffusion, whose real films may differ from these cells, is off by 44%, and misses its mark of 35%. He's in amorphous ZrSiO₄ is within 1%, and water's is too low by under 10% in SiO₂ and by about a quarter in porous SiCOH, but H₂'s in hydrogenated carbon is six times too high. Against membranes that probably have pores or defects, with no mark, the activation energies of He and H₂ in SiC:H are six to eight times too high, and in the most methylated SiCOH, He's is about 20% too high and CO₂'s a third of the measured one. So a deposited film may pass a gas far more easily than these cells do.", "known_errors": "These are of the barrier to permeation in r²SCAN+rVV10, with percentages of the values' mean size. A case's cells scatter by 0.42 eV (37%) on average, as a standard deviation, so a median of five is itself rough. In cells of 22 films, nearly all of light elements, eight k-points or single points in a second code (our DFT code) each moved it by under 0.01 eV (under 1%) on average. Relaxing at the final settings moved it by 0.02 eV (1%), mostly through one cell that fell by a fifth. In the learned potential, eight copies of the cell with one molecule lowered it by 0.04 eV (3%) on average, and by up to 0.12 eV, in the 20 that converged. A harder search from another seed gave the same value, to 0.03 eV, in 24 of 28 cells, a lower one in two, a higher one in one, and no path in one. ", "film_alone": {"atoms_in_a_cell": {"N": 64, "Si": 48}, "density_g_per_cm3": 3.08, "median_gap_at_Γ_eV": {"r²SCAN+rVV10": 3.24, "rev-vdW-DF2": 2.81, "PBE0-D3(BJ)": 4.89, "r²SCAN": 3.26}}, "definitions": "A cell's path is the lowest that was found on which the gas can go on without end, in any one direction, through the periodic film. A window is a narrow place between two voids, and a top is a maximum of the energy along a path. The barrier to permeation is the highest top's energy minus the free gas's, and is negative where the whole path lies below that. The barrier to diffusion is that top's energy minus the cell's lowest site's, for a gas that has come to equilibrium among the sites. The gas has to stay whole, with no new covalent bond, though it may bind to a metal's ion, and H₂O, NH₃, HF and H₂ to any cation. Nothing here includes pinholes, cracks, grain boundaries, pores wider than a cell or transport after a reaction, any of which can carry far more in a real film. The potential searched the windows, dropping any hop in which the gas reacts, and it alone shows that a path joins up. DFT converged those of its tops that could be the highest, and their rivals, and then relaxed to both sides of the highest. A ring is a loop of the film's bonds at that top. The gas is followed in straight lines from the top to the minima on both sides, and may cross the smallest ring well before or after the top, which counts only if that ring is still whole. A larger ring is also named if one was found around the gas at the top. A top's lowest vibration is taken for the one along the path, and is left out. The gas's vibrations are harmonic, with the film held. One whose force constant is negative or under 0.05 eV/Å² is listed as soft, and is raised to that wherever it's used. The film's strain energy is that of its atoms as they stand, with the gas taken away, minus the relaxed film's. Two of the film's atoms count as bonded up to 0.33 Å beyond their covalent radii's sum, but not a metal to a metal, Si or Ge, nor two cations that only share an edge. A bond is listed as broken or made only if their distance also changes by more than 0.5 Å.", "cells_with_a_value": 5, "median_barrier_to_permeation_eV": {"r²SCAN+rVV10": 2.21, "rev-vdW-DF2": 2.25, "PBE0-D3(BJ)": 2.12, "r²SCAN": 2.25}, "methods_with_dispersion_agree_on_that": {"on_the_sign": true, "spread_eV": 0.13, "as_a_percent_of_r²SCAN+rVV10's": 6}, "median_barrier_to_diffusion_eV": {"r²SCAN+rVV10": 2.1, "rev-vdW-DF2": 2.11, "PBE0-D3(BJ)": 2.0, "r²SCAN": 2.08}, "r²SCAN+rVV10's_medians_with_the_gas's_zero-point_energy_eV": {"permeation": 2.3, "diffusion": 2.15}, "rough_permeability": {"about": "By transition-state theory at each cell's highest top alone: (kT/h) × (q_top/q_gas) × exp(−E/kT) × L²/(3V) ÷ RT. E is the barrier to permeation with no zero-point energy, L the path's repeat and V the cell's volume. q_top is the partition function of the gas's vibrations there, less the lowest, and q_gas the free ideal gas's in a unit volume, both from the bottoms of their wells. Every method takes r²SCAN+rVV10's vibrations. For a dilute gas, the flux through a film is this times the difference in pressure, divided by the thickness. It leaves out other paths and tops, tunnelling, the film's own motion and any change in the film on heating. It's therefore uncertain by a power of ten at best, and by many where the barrier is high, the film is cold or the cells differ.", "median_log10_of_mol_per_m_s_Pa": {"25 °C": {"r²SCAN+rVV10": -51.8, "rev-vdW-DF2": -52.5, "PBE0-D3(BJ)": -50.2, "r²SCAN": -52.7}, "200 °C": {"r²SCAN+rVV10": -37.7, "rev-vdW-DF2": -38.1, "PBE0-D3(BJ)": -36.6, "r²SCAN": -38.2}, "400 °C": {"r²SCAN+rVV10": -30.5, "rev-vdW-DF2": -30.8, "PBE0-D3(BJ)": -29.8, "r²SCAN": -30.9}, "900 °C": {"r²SCAN+rVV10": -23.3, "rev-vdW-DF2": -23.5, "PBE0-D3(BJ)": -22.9, "r²SCAN": -23.5}}, "r²SCAN+rVV10's_in_each_cell": {"25 °C": [-39.8, -54.3, -51.8, -51.2, -57.0], "200 °C": [-30.1, -39.2, -37.7, -37.1, -41.0], "400 °C": [-25.2, -31.6, -30.5, -30.0, -32.9], "900 °C": [-20.2, -24.0, -23.3, -22.8, -24.7]}}, "by_cell": {"cell 1": {"search": "The potential tried 71 windows and relaxed 17 hops among 22 sites, in 6,310 force calls. The path repeats after 10.6 Å. DFT was run at 1 of its 5 tops, and at 0 of rival paths.", "highest_top": {"energy_above_the_free_gas_eV": {"r²SCAN+rVV10": 1.5, "rev-vdW-DF2": 1.52, "PBE0-D3(BJ)": 1.43, "r²SCAN": 1.56}, "r²SCAN+rVV10": {"it_is": "a converged saddle", "zero-point_energy_above_the_free_gas's_eV": 0.08, "gas's_wavenumbers_per_cm": [520, 840], "nearest_contacts_Å": "He···N 2.10, He···N 2.15, He···N 2.18, He···Si 2.33, He···Si 2.38, He···N 2.40", "gas's_Bader_charge": -0.06, "from_its_centre_to_the_untouched_film's_nearest_atom_Å": 1.91, "film's_largest_move_Å": "N 0.20", "film's_strain_energy_eV": 0.24, "film's_bonds_changed": "none", "film's_atoms_within_4_Å_of_that_centre": "N -0.84 -1.54 1.14; N 0.29 0.64 -2.04; N 1.62 1.29 0.68; Si 1.59 1.35 -1.04; Si -1.96 -0.25 1.33; N -2.34 -0.36 -0.40; Si -1.46 -1.91 -0.43; Si 0.27 1.83 1.68; N -1.15 1.01 2.23; N -0.32 -2.28 -1.67; Si 0.35 -1.04 -2.71; Si -1.03 1.78 -2.50; Si -0.05 -2.31 2.43; N -0.09 3.37 0.92; N 3.08 0.61 -1.54; N 2.61 -0.55 2.28; N 1.15 2.97 -1.55; Si 3.09 0.95 1.59; Si -3.37 0.56 -1.46; N -1.52 3.11 -1.42; N 1.46 -2.97 1.84; Si -0.11 3.81 -0.71; N -2.44 0.90 -2.93; Si 2.97 -2.08 1.57"}}, "barrier_to_diffusion_eV": {"r²SCAN+rVV10": 1.44, "rev-vdW-DF2": 1.43, "PBE0-D3(BJ)": 1.37, "r²SCAN": 1.43}, "the_step_across_that_top_in_r²SCAN+rVV10": {"gas's_move_Å": 3.6, "film's_largest_move_Å": 0.1, "smallest_ring_found_that_the_gas_passes_through": "Si₅N₅", "top_above_the_minima_on_its_two_sides,_at_the_relaxations'_settings_eV": [1.21, 0.56]}}, "cell 2": {"search": "The potential tried 72 windows and relaxed 31 hops among 32 sites, in 11,030 force calls. The path repeats after 10.6 Å. DFT was run at 3 of its 7 tops, and at 0 of rival paths.", "highest_top": {"energy_above_the_free_gas_eV": {"r²SCAN+rVV10": 2.34, "rev-vdW-DF2": 2.39, "PBE0-D3(BJ)": 2.25, "r²SCAN": 2.39}, "r²SCAN+rVV10": {"it_is": "a converged saddle", "zero-point_energy_above_the_free_gas's_eV": 0.1, "gas's_wavenumbers_per_cm": [660, 1020], "nearest_contacts_Å": "He···Si 1.78, He···N 1.95, He···N 2.06, He···Si 2.17, He···N 2.20, He···N 2.35", "gas's_Bader_charge": -0.08, "from_its_centre_to_the_untouched_film's_nearest_atom_Å": 1.62, "film's_largest_move_Å": "N 0.33", "film's_strain_energy_eV": 0.38, "film's_bonds_changed": "none", "film's_atoms_within_4_Å_of_that_centre": "Si 1.32 0.55 1.05; N -0.87 0.04 -1.74; N 0.38 -0.63 1.92; Si -1.07 -1.42 1.26; N 1.57 1.38 -0.69; N -2.18 -0.04 0.88; Si 0.21 1.32 -2.03; N -1.15 -2.14 -0.40; Si -0.35 -1.63 -1.89; Si -2.42 -0.01 -0.88; N 1.14 2.14 1.59; N 2.88 -0.13 0.82; N 1.29 -2.04 -2.26; Si -2.49 1.51 1.60; N -1.75 2.81 0.69; Si 3.30 0.56 -0.69; Si 1.91 2.89 0.26; N -0.76 2.75 -2.13; N -3.11 1.53 -1.19; Si -2.08 2.90 -1.02; Si 1.02 -0.70 3.55; N -1.10 -2.89 2.19; N 1.06 1.14 -3.53; N 3.17 -0.02 -2.25; N 1.47 -3.58 0.50; Si -2.82 -2.70 -0.59; N -3.57 -1.27 -1.26"}}, "barrier_to_diffusion_eV": {"r²SCAN+rVV10": 2.06, "rev-vdW-DF2": 2.07, "PBE0-D3(BJ)": 1.98, "r²SCAN": 2.05}, "the_step_across_that_top_in_r²SCAN+rVV10": {"gas's_move_Å": 3.3, "film's_largest_move_Å": 0.1, "smallest_ring_found_that_the_gas_passes_through": "Si₄N₄", "top_above_the_minima_on_its_two_sides,_at_the_relaxations'_settings_eV": [0.96, 1.54]}}, "cell 3": {"search": "The potential tried 72 windows and relaxed 27 hops among 28 sites, in 9,659 force calls. The path repeats after 10.4 Å. DFT was run at 1 of its 4 tops, and at 0 of rival paths.", "highest_top": {"energy_above_the_free_gas_eV": {"r²SCAN+rVV10": 2.21, "rev-vdW-DF2": 2.25, "PBE0-D3(BJ)": 2.11, "r²SCAN": 2.25}, "r²SCAN+rVV10": {"it_is": "a converged saddle", "zero-point_energy_above_the_free_gas's_eV": 0.09, "gas's_wavenumbers_per_cm": [550, 960], "nearest_contacts_Å": "He···N 2.04, He···N 2.04, He···Si 2.06, He···N 2.23, He···Si 2.24, He···Si 2.29", "gas's_Bader_charge": -0.06, "from_its_centre_to_the_untouched_film's_nearest_atom_Å": 1.39, "film's_largest_move_Å": "N 0.65", "film's_strain_energy_eV": 0.58, "film's_bonds_changed": "none", "film's_atoms_within_4_Å_of_that_centre": "N -0.93 -0.36 -1.78; N 0.94 0.94 1.55; Si -0.85 1.15 1.48; N 1.00 -1.98 0.21; Si -0.14 -1.72 -1.44; Si 1.90 -0.46 1.18; N -1.31 1.93 0.00; Si -1.75 0.99 -1.45; N -1.95 -0.30 1.57; N 3.18 -0.29 0.19; Si -1.52 -1.82 2.37; Si -0.13 -3.39 0.40; N -0.98 -3.14 -1.03; N 1.03 0.71 -3.21; N -0.20 -1.30 3.32; Si 1.83 2.42 1.94; N -3.42 0.71 -1.07; N 0.72 -2.19 -2.85; N -1.29 2.32 2.74; N 2.54 -0.94 2.79; N -1.64 2.01 -2.95; Si -1.57 3.64 -0.16; N -1.22 -3.39 1.70; N 0.81 3.67 1.37"}}, "barrier_to_diffusion_eV": {"r²SCAN+rVV10": 2.1, "rev-vdW-DF2": 2.11, "PBE0-D3(BJ)": 2.0, "r²SCAN": 2.08}, "the_step_across_that_top_in_r²SCAN+rVV10": {"gas's_move_Å": 3.9, "film's_largest_move_Å": 0.2, "smallest_ring_found_that_the_gas_passes_through": "Si₄N₄", "top_above_the_minima_on_its_two_sides,_at_the_relaxations'_settings_eV": [0.35, 2.11]}}, "cell 4": {"search": "The potential tried 73 windows and relaxed 31 hops among 27 sites, in 13,263 force calls. The path repeats after 19.0 Å. DFT was run at 1 of its 8 tops, and at 0 of rival paths.", "highest_top": {"energy_above_the_free_gas_eV": {"r²SCAN+rVV10": 2.18, "rev-vdW-DF2": 2.22, "PBE0-D3(BJ)": 2.12, "r²SCAN": 2.24}, "r²SCAN+rVV10": {"it_is": "a converged saddle", "zero-point_energy_above_the_free_gas's_eV": 0.1, "gas's_wavenumbers_per_cm": [670, 1020], "nearest_contacts_Å": "He···N 1.98, He···N 2.01, He···Si 2.02, He···Si 2.07, He···N 2.17, He···N 2.18", "gas's_Bader_charge": -0.07, "from_its_centre_to_the_untouched_film's_nearest_atom_Å": 1.75, "film's_largest_move_Å": "N 0.26", "film's_strain_energy_eV": 0.33, "film's_bonds_changed": "none", "film's_atoms_within_4_Å_of_that_centre": "N 0.18 -0.93 1.74; N -0.32 0.93 -1.75; Si 1.39 0.65 -1.32; Si -1.44 -0.87 1.21; N 1.82 -1.01 -0.62; N -1.99 0.66 0.59; Si -1.44 1.70 -0.63; Si 1.47 -1.75 0.92; N 1.69 1.79 -0.20; N -1.74 -2.06 0.01; N -0.75 3.10 0.25; Si 0.79 -0.29 3.17; Si -0.49 -3.21 -0.46; Si 2.30 2.21 1.18; Si -0.79 0.41 -3.29; N 0.90 -3.29 0.66; N 0.11 -3.04 -1.94; N 2.31 0.90 2.68; N 2.18 0.75 -2.85; N -2.75 -0.79 2.36; Si -3.54 0.27 1.24; Si 2.88 -2.03 -1.52; N -2.84 2.15 -1.49; Si -0.52 3.33 1.98; Si -3.35 -2.00 -0.71; N 2.74 -1.87 2.18"}}, "barrier_to_diffusion_eV": {"r²SCAN+rVV10": 2.11, "rev-vdW-DF2": 2.12, "PBE0-D3(BJ)": 2.05, "r²SCAN": 2.1}, "the_step_across_that_top_in_r²SCAN+rVV10": {"gas's_move_Å": 6.5, "film's_largest_move_Å": 0.2, "smallest_ring_found_that_the_gas_passes_through": "Si₄N₄", "top_above_the_minima_on_its_two_sides,_at_the_relaxations'_settings_eV": [1.61, 1.29]}}, "cell 5": {"search": "The potential tried 74 windows and relaxed 46 hops among 30 sites, in 17,856 force calls. The path repeats after 10.9 Å. DFT was run at 1 of its 3 tops, and at 14 of rival paths.", "highest_top": {"energy_above_the_free_gas_eV": {"r²SCAN+rVV10": 2.49, "rev-vdW-DF2": 2.45, "PBE0-D3(BJ)": 2.41, "r²SCAN": 2.55}, "r²SCAN+rVV10": {"it_is": "a converged saddle", "zero-point_energy_above_the_free_gas's_eV": 0.11, "gas's_wavenumbers_per_cm": [840, 990], "nearest_contacts_Å": "He···N 2.02, He···N 2.02, He···Si 2.03, He···N 2.06, He···N 2.10, He···Si 2.12", "gas's_Bader_charge": -0.08, "from_its_centre_to_the_untouched_film's_nearest_atom_Å": 1.85, "film's_largest_move_Å": "N 0.18", "film's_strain_energy_eV": 0.28, "film's_bonds_changed": "none", "film's_atoms_within_4_Å_of_that_centre": "N -0.83 0.73 1.69; N 0.27 -1.36 -1.46; Si 1.71 -0.76 -0.78; N -1.72 0.25 -1.10; N 2.01 0.42 0.44; Si 1.00 0.43 1.82; Si -1.71 1.34 0.22; Si -0.62 -0.14 -2.35; N 0.68 -1.19 2.29; N -0.72 2.72 -0.18; N 0.33 1.26 -2.78; Si -0.86 -0.57 2.91; Si -0.60 -2.82 -1.18; Si -2.80 -1.10 -1.01; N 2.53 -0.18 -2.16; N 2.71 -2.12 -0.58; N -1.04 -3.32 0.46; N -3.12 -1.50 0.65; Si 3.20 1.57 0.10; Si 0.73 3.62 0.42; N 1.72 1.40 3.04; N -2.18 -2.47 -1.84; Si -2.29 -2.72 1.49; N 2.39 3.11 0.00; N -3.58 1.61 0.03; Si 1.89 0.84 -3.37"}}, "barrier_to_diffusion_eV": {"r²SCAN+rVV10": 2.31, "rev-vdW-DF2": 2.24, "PBE0-D3(BJ)": 2.25, "r²SCAN": 2.31}, "the_step_across_that_top_in_r²SCAN+rVV10": {"gas's_move_Å": 6.4, "film's_largest_move_Å": 0.1, "smallest_ring_found_that_the_gas_passes_through": "Si₄N₄", "top_above_the_minima_on_its_two_sides,_at_the_relaxations'_settings_eV": [1.21, 2.25]}}}, "run_times": ["r²SCAN+rVV10 relaxation and vibrations of the free gas, in VASP (1 atoms): 45 s on 16 vCPUs (AMD EPYC).", "single points in r²SCAN+rVV10, then rev-vdW-DF2, then r²SCAN, then PBE0-D3(BJ), in VASP, 16 runs (1 to 113 atoms): 185 to 1,426 s each on 16 vCPUs (AMD EPYC, Intel Xeon).", "r²SCAN+rVV10 relaxation of the film alone, in VASP, 6 runs (112 atoms): 123 to 346 s each on 16 vCPUs (AMD EPYC, Intel Xeon).", "the search for sites and paths with the learned potential PET-MAD-S 1.6, 5 runs (113 atoms): 1,176 to 2,100 s each on 16 vCPUs (Intel Xeon).", "r²SCAN+rVV10 relaxation of the gas at a site, in VASP, 16 runs (113 atoms): 100 to 229 s each on 16 vCPUs (AMD EPYC, Intel Xeon).", "r²SCAN+rVV10 search for the saddle at a top, in VASP, 21 runs (113 atoms): 225 to 557 s each on 16 vCPUs (AMD EPYC, Intel Xeon).", "r²SCAN+rVV10 relaxations from both sides of the highest top, in VASP, 5 runs (113 atoms): 555 to 6,439 s each on 16 vCPUs (AMD EPYC, Intel Xeon).", "single points in r²SCAN+rVV10, in VASP, 10 runs (112 atoms): 160 to 288 s each on 16 vCPUs (AMD EPYC, Intel Xeon).", "r²SCAN+rVV10 vibrations of the gas in the held film, in VASP, 10 runs (113 atoms): 208 to 327 s each on 16 vCPUs (AMD EPYC, Intel Xeon)."]}